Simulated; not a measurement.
{"formula": "K3TaF8", "space_group": "P6_3mc", "property": "core-level shift in X-ray photoemission", "of": {"line": "K 2p", "reference": "potassium, in space group 229"}, "method": {"name": "r²SCAN without spin–orbit coupling, with a core electron taken out of one atom in a supercell of 144 atoms, and the valence electrons relaxed (ΔSCF). Our own script subtracts the reference crystal's result", "program": "VASP 6.6.1, with our DFT code and pydefect 0.10.1 for a charged supercell's images", "known_error": "Our only tests on halides were five lines of Cl, Br and I, whose shifts lay from 0.3 eV below rough measured ones to 1.7 above them, and in oxides with a gap most shifts were about 1 eV too high."}, "notes": ["The hole leaves the supercell charged. The screening part includes a correction of +0.74 eV for its periodic images, with the electrons' permittivity of 2.1 that our DFT code gives in r²SCAN.", "Counted from the valence band's top, as the known error's measurements of such crystals are too, a shift tells as much of that top as of the atom's charge. Counted from the Fermi level, as most spectra are, the line would lie higher by up to that top's real distance from the conduction band. The top is r²SCAN's, whose error differs between kinds of state, so a small shift between two crystals with unlike tops may be the functional's.", "A positive shift is a higher binding energy than the reference's. The initial-state part is from the level's depth in the ground state, and the screening part is positive where the hole is screened less well than in the reference. Satellites, vibrations and surfaces are left out.", "The level's depth is from the crystal's own cell, and the screening part from two runs of the supercell with the same settings, with the hole and without. There the hole's atom is a species of its own, and the others may have softer PAW files.", "The reference was calculated at its measured structure.", "The remaining notes are on the crystal's structure and ground state.", "The gap of a halide in r²SCAN is typically 25 to 35% too narrow, by our tests."], "structure": {"cell": {"a": 8.227, "c": 6.242}, "sites": [["K", "6c", 0.1542, 0.8458, 0], ["Ta", "2b", "1/3", "2/3", 0.4953], ["F", "2a", 0, 0, 0.258], ["F", "2b", "1/3", "2/3", 0.8099], ["F", "6c", 0.2008, 0.7992, 0.5733], ["F", "6c", 0.438, 0.562, 0.2889]], "relaxed_in": "r²SCAN", "starting_structure": "a measured one from the Crystallography Open Database"}, "values": {"binding_energy_from_the_valence_band_top_eV": 291.03, "binding_energy_shift_eV": -3.57, "initial_state_part_eV": -5.68, "screening_part_eV": 2.11, "counted_from": "the valence band's top", "reference_counted_from": "the Fermi level"}, "ground_state": {"method": "r²SCAN", "program": "our DFT code", "energy_above_hull_meV_per_atom": 0, "magnetic_order": "none"}, "run_times": {"this_property": ["Our DFT code, r²SCAN DFPT permittivity and Born charges with their ground state (24 atoms, 36 k-points, further k-points of its own for the field's response): 14 s on 16 vCPUs (AMD EPYC).", "pydefect, image-charge correction: 2 s on 4 vCPUs (AMD EPYC).", "Its runs, timed or not, include those on its reference."]}}